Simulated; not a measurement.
{"formula": "YZn3Ga", "space_group": "I4mm", "property": "electric field gradients and quadrupole couplings", "method": {"name": "r²SCAN", "program": "dft", "known_error": "In our tests on 74 crystals, 83 quadrupole couplings of various elements lay typically 10% from the measured ones, and within 25% four times in five, though small ones can be far off."}, "notes": ["The gradients are for atoms at rest. Vzz is the tensor's principal value of largest size. A coupling is the size of eQVzz/h, for the isotope's tabulated quadrupole moment Q (Stone, IAEA, INDC(NDS)-0833, 2021). A site's number counts its element's sites in the structure's order."], "caution": "Some of these results are doubtful; see the notes after them.", "structure": {"cell": {"a": 4.113, "c": 10.503}, "sites": [["Y", "2a", 0, 0, 0], ["Zn", "2a", 0, 0, 0.3829], ["Zn", "4b", 0, 0.5, 0.2497], ["Ga", "2a", 0, 0, 0.6111]], "relaxed_in": "r²SCAN", "starting_structure": "a calculated one from the Alexandria database"}, "values": {"sites": {"Y": {"Vzz_1e21_V_per_m2": 4.13, "asymmetry": 0.0}, "Zn1": {"Vzz_1e21_V_per_m2": 0.26, "asymmetry": 0.0, "isotope": "67Zn", "quadrupole_coupling_size_MHz": 0.778, "highest_NQR_line_MHz": 0.233}, "Zn2": {"Vzz_1e21_V_per_m2": -2.15, "asymmetry": 0.26, "isotope": "67Zn", "quadrupole_coupling_size_MHz": 6.35, "highest_NQR_line_MHz": 1.88}, "Ga": {"Vzz_1e21_V_per_m2": 1.95, "asymmetry": 0.0, "Vzz_axis": "along c (towards a neighbouring Zn)", "isotope": "69Ga", "quadrupole_coupling_size_MHz": 8.04, "highest_NQR_line_MHz": 4.02}}}, "ground_state": {"method": "r²SCAN", "program": "dft", "energy_above_hull_meV_per_atom": 6, "magnetic_order": "none"}, "notes_on_the_results": {"notes": ["By Löwdin's projections, Ga's p orbital along the axis of Vzz holds 1.09 electrons, and the two across it 1.13 each on average. These counts move charge from anions to cations, so they compare only between sites with like neighbours, and to about 0.03 electron. In our tests an imbalance of under 0.2 electron followed the gradient poorly.", "At Y, Zn1 and Zn2, a coarser mesh of k-points may change the gradient by up to a quarter, or by 0.04 × 10²¹ V/m² where it is small."]}, "run_times": {"this_property": ["r²SCAN single point with electric field gradients, 2 runs (5 atoms): 26 s (2,048 k-points) and 41 s (4,608 k-points) on 4 vCPUs (AMD EPYC).", "r²SCAN single point (5 atoms, 972 k-points): 18 s on 4 vCPUs (AMD EPYC).", "Together these used 5.7 vCPU-minutes."]}}